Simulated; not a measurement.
{"formula": "CsGeNbS5", "space_group": "P-1", "property": "effective masses", "method": {"name": "r²SCAN+rVV10 without spin–orbit coupling or phonons, as the bare bands' conductivity masses, averaged over each edge's carriers at 300 K", "program": "The DFT code and BoltzTraP2 26.3.1", "known_error": "In our tests against HSE06 with spin–orbit coupling, r²SCAN's mean masses were 8% off for the electrons of 12 semiconductors and 13% off for the holes of nine, which were mostly too light."}, "notes": ["A carrier's mass is the harmonic mean over directions.", "The distance to the next band is the least at one k-point, among the states within 0.1 eV of the edge.", "The remaining notes are on the crystal's structure and ground state.", "The gap in r²SCAN+rVV10 is typically 20 to 30% too narrow, by our tests."], "structure": {"cell": {"a": 7.098, "b": 7.196, "c": 9.173, "alpha": 69.38, "beta": 77.68, "gamma": 73.93}, "sites": [["Cs", "2i", 0.089, 0.3675, 0.319], ["Ge", "2i", 0.4795, 0.7039, 0.3752], ["Nb", "2i", 0.2642, 0.9592, 0.9939], ["S", "2i", 0.0674, 0.7727, 0.9663], ["S", "2i", 0.1949, 0.8717, 0.29], ["S", "2i", 0.2801, 0.1331, 0.7043], ["S", "2i", 0.4289, 0.6153, 0.6404], ["S", "2i", 0.4261, 0.2467, 0.9972]], "relaxed_in": "r²SCAN+rVV10", "starting_structure": "a calculated one from the Open Quantum Materials Database"}, "values": {"electron_mass_mₑ": 0.63, "electron_masses_by_direction_mₑ": {"at 5° from a": 0.24, "at 19° from the normal to the ac plane": 1.7, "normal to the ab plane": 36}, "electron_density_of_states_mass_mₑ": 1.6, "effective_density_of_conduction_states_at_300_K_per_cm3": 4.9e+19, "conduction_bottom_at": "Γ", "distance_to_the_next_conduction_band_eV": 0.7, "hole_mass_mₑ": 3.0, "hole_masses_by_direction_mₑ": {"at 14° from b": 2.2, "at 19° from the normal to the bc plane": 3.0, "at 7° from the normal to the ab plane": 4.4}, "hole_density_of_states_mass_mₑ": 6.5, "effective_density_of_valence_states_at_300_K_per_cm3": 4.2e+20, "valence_top_at": "Γ", "distance_to_the_next_valence_band_eV": 0.0}, "ground_state": {"method": "r²SCAN+rVV10", "program": "dft", "energy_above_hull_meV_per_atom": 10, "magnetic_order": "none"}, "run_times": {"this_property": ["r²SCAN+rVV10 single point with band energies, 5 runs (16 atoms, 24 k-points): from 11 s (bands at 74 k-points) to 43 s (bands at 320 k-points) on 16 vCPUs, summing to 1.8 min.", "r²SCAN+rVV10 single point with band energies (16 atoms, 24 k-points, bands at 1 k-point): 9 s on 4 vCPUs (Intel Xeon).", "BoltzTraP2, band interpolation and Boltzmann transport (16 atoms, 6 bands, 602 irreducible k-points): 6 s on 4 vCPUs (Intel Xeon).", "Together these used 30 vCPU-minutes."]}}